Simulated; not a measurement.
{"molecule": "RuCl3", "what": "How ruthenium trichloride ionises, takes up an electron and breaks into ions, in the gas", "formula": "Cl3Ru", "about": "Each species is calculated as one molecule in vacuum, in its lowest form found. Molecules are chosen to fill series, and some have never been made.", "series": ["The ions of MCl3, in the gas", "The ions of RuCl2X, in the gas", "The ions of RuX3, in the gas", "The ions of RuH₃₋ₙClₙ, in the gas", "The ions of RuMe₃₋ₙClₙ, in the gas", "The ions of RuF₃₋ₙClₙ, in the gas", "The ions of RuClₙ, in the gas", "The ions of RuCl₃₋ₙBrₙ, in the gas", "The ions of RuCl₃₋ₙ(NH2)ₙ, in the gas", "The ions of RuCl₃₋ₙ(OH)ₙ, in the gas", "Ions by the loss of Cl from MCl3, in the gas", "Ions by the loss of Cl from RuCl2X, in the gas", "Ions by the loss of X from RuCl2X, in the gas", "Ions by the loss of X from RuX3, in the gas", "Ions by the loss of Cl from RuH₃₋ₙClₙ, in the gas", "Ions by the loss of Cl from RuF₃₋ₙClₙ, in the gas", "Ions by the loss of Cl from RuClₙ, in the gas", "Ions by the loss of Cl from RuCl₃₋ₙBrₙ, in the gas"], "method": {"program": "PySCF 2.15.1, with density fitting. Our own code converges most of its orbitals, by direct minimisation, moves the atoms, and does some of its sums in a faster order.", "structures": "Relaxed in ωB97X-D3(BJ) and def2-TZVP (def2-SVP on C and H past 12 atoms), with core potentials beyond Kr, and with diffuse s and p functions for an anion. Differences of its forces gave the harmonic vibrations. Hirshfeld's charges and spins rest on spherical, spin-restricted Hartree–Fock atoms in their ground configurations, with fractional fillings.", "search": "A neutral's shapes, conformers and spins were searched with the learned potential OrbMol-v2, and then with DFT. Each ion was relaxed in its likely spins, first in def2-SVP, from the neutral's structure, from forms that the potential proposed and, with up to 8 atoms, from stretched and bent ones. It's the lowest form that any start reached, even if its bonds changed. Other isomers weren't searched for, and may lie lower.", "energies": "Differences of single points on those structures, with all electrons and scalar relativity (X2C), in x2c-TZVPPall with diffuse s, p and d functions (on H, x2c-TZVPall with a diffuse s). Each electronic state is the lowest found in ωB97X-D3(BJ), and the other methods start from it. Open shells are unrestricted, and so is a singlet where that was found to lower it. The main method is ωB97M-V, whose VV10 term is added after convergence, and B2GP-PLYP is a double hybrid. Each species has the spin that is lowest in ωB97M-V, unless all three other functionals put another lower. PBE0, and r²SCAN more so, tend to spread a hole or an extra electron too widely, which makes such ions too stable. An anion counts only if it holds its electron, in ωB97M-V and at its own structure, since the energy of one that doesn't depends on the basis.", "CCSD(T)": "On BHandHLYP's determinant of the same state, in x2c-QZVPPall with diffuse s to f functions (on H, x2c-TZVPPall with diffuse s and p). The empty orbitals are cut to the natural ones with fillings over about 10⁻⁴, and MP2 adds the rest. The valence is correlated, with the outer core of groups 1 to 12 and the filled d shell of groups 13 and 14. It isn't extrapolated to a complete basis.", "shared_terms": "Every method's value includes the same spin–orbit shift, from two-component X2C with Boettger's screening, in a split-valence basis, with 30% exact and 70% non-collinear Slater exchange, whose spin part is scaled where a transition metal's spin would otherwise change. In tests that scaling itself lowered a state by up to 0.14 eV (2% of an ionisation energy), and which states had it isn't recorded. The shift can also miss much of a degenerate level's lowering, which matters most in small radicals of heavy metals. Adiabatic values and thresholds are for 0 K, with the same unscaled zero-point energies. Vertical ones have none. An affinity is positive where the anion lies below the neutral.", "neutrals_whose_search_was_refined_in_PBE0-D3(BJ)_in_dft": ["RuCl3", "RuCl2"]}, "checks_against_measurements": ["On 24 measured vertical ionisation energies of transition metals' compounds (d⁰ and d¹⁰ halides and oxides, metallocenes and two carbonyls), ωB97M-V is off by a mean of 0.22 eV (2.3%), which passes the limit of 5% that was set beforehand, as do its trends. It had no case like this one, so this counts as unchecked.", "On 23 measured adiabatic ionisation energies of transition metals' compounds (small oxides, carbonyls, Cp compounds and three monofluorides), ωB97M-V is off by a mean of 0.22 eV (2.9%), which passes the limit of 5% that was set beforehand, as do its trends. It had no case like this one, so this counts as unchecked.", "On 36 measured adiabatic electron affinities of transition metals' compounds (mostly oxides and carbonyls, with only two halides), ωB97M-V is off by a mean of 0.20 eV (9.8%), which passes the limit of 12% that was set beforehand, as do its trends. It had no case like this one, so this counts as unchecked.", "On 14 measured vertical detachment energies (two thirds of them of metal halides' closed-shell anions), ωB97M-V is off by a mean of 0.13 eV (2.7%), but that is too few to judge. It gave no value for 1 more. Its mean signed error is -2.0%, and its largest is 0.22 eV. Its differences between related molecules are 17% off, and 5 of the 5 that are clearly not zero have the right sign. The other methods' mean errors are PBE0-D3(BJ) 11.1% on 14, r²SCAN-D4 15.0% on 14, B2GP-PLYP-D3(BJ) 5.4% on 14, CCSD(T) 1.2% on 14.", "On 16 measured thresholds of dissociative ionisation (of halomethanes, three hydrides and three carbonyls), ωB97M-V is off by a mean of 0.25 eV (2.1%), which passes the limit of 3% that was set beforehand, as do its trends. It had no case like this one, so this counts as unchecked.", "Vertical affinities and the other thresholds have no check of their own."], "check_of_the_search": "120 of these molecules, of up to 25 atoms, were drawn at random and calculated again from other starts, with twice the search. Of 63 main-group ones, 59 kept their ionisation energies and adiabatic affinity within 0.05 eV (about 0.5% of an ionisation energy), and in 1 a value changed by over 0.2 eV or only one search found the ion. Of 57 with a transition metal, 54 kept their ionisation energies and adiabatic affinity within 0.05 eV (about 0.5% of an ionisation energy), and in none a value changed by over 0.2 eV or only one search found the ion.", "check_in_a_second_code": "Psi4 1.11 repeated ωB97M-V's single points for 56 small molecules drawn at random, from its own first guess and with no search for the electronic state. Of 99 adiabatic ionisation energies and affinities, 88 agree within 0.02 eV (about 0.2% of an ionisation energy, or 1% of an affinity), and 9 differ by over 0.1 eV. In 8 of those Psi4's total energies are the higher, as they would be if it stopped in a higher state. The median difference is 0.3 meV. ", "ionisation": {"vertical_ionisation_energy": {"eV": {"ωB97M-V": 9.9, "PBE0-D3(BJ)": 9.58, "r²SCAN-D4": 9.35, "B2GP-PLYP-D3(BJ)": 9.52, "CCSD(T)": 9.67}, "agreement": "They agree on its sign, and span 0.55 eV (6% of ωB97M-V's).", "of_which_eV": {"spin–orbit": 0.02}}, "adiabatic_ionisation_energy": {"eV": {"ωB97M-V": 9.7, "PBE0-D3(BJ)": 9.48, "r²SCAN-D4": 9.25, "B2GP-PLYP-D3(BJ)": 9.3, "CCSD(T)": 9.51}, "agreement": "They agree on its sign, and span 0.45 eV (5% of ωB97M-V's).", "of_which_eV": {"zero-point": 0.02, "spin–orbit": 0.0}}, "the_ion's_relaxation_from_the_neutral's_structure_in_ωB97M-V_eV": -0.2, "the_orbital_that_is_emptied_in_ωB97M-V": {"percent_on": {"Ru 4d": 81, "Ru 5s": 10, "Cl 3p": 9}, "rms_radius_Å": 1.2, "without_that_electron_it_is_a": "quintet"}}, "attachment": {"vertical_electron_affinity": {"eV": {"ωB97M-V": 3.07, "PBE0-D3(BJ)": 2.91, "r²SCAN-D4": 2.73, "B2GP-PLYP-D3(BJ)": 2.94, "CCSD(T)": 3.07}, "agreement": "They agree on its sign, and span 0.34 eV (11% of ωB97M-V's).", "of_which_eV": {"spin–orbit": -0.01}}, "adiabatic_electron_affinity": {"eV": {"ωB97M-V": 3.87, "PBE0-D3(BJ)": 3.59, "r²SCAN-D4": 3.38, "B2GP-PLYP-D3(BJ)": 3.66, "CCSD(T)": 3.82}, "agreement": "They agree on its sign, and span 0.49 eV (13% of ωB97M-V's).", "of_which_eV": {"zero-point": 0.03, "spin–orbit": -0.02}}, "anion's_vertical_detachment_energy": {"eV": {"ωB97M-V": 4.41, "PBE0-D3(BJ)": 4.05, "r²SCAN-D4": 3.82, "B2GP-PLYP-D3(BJ)": 4.19, "CCSD(T)": 4.2}, "agreement": "They agree on its sign, and span 0.59 eV (13% of ωB97M-V's).", "of_which_eV": {"spin–orbit": 0.01}}, "the_ion's_relaxation_from_the_neutral's_structure_in_ωB97M-V_eV": -0.77, "the_extra_electron's_orbital_in_the_relaxed_anion_in_ωB97M-V": {"percent_on": {"Ru 4d": 84, "Ru 5s": 11, "Cl 3p": 5}, "rms_radius_Å": 1.2, "without_that_electron_it_is_a": "sextet"}}, "breaking": {"a_threshold_is": "The least energy that an electron has to bring, for two parts at rest in their lowest forms. An ion can appear later than that, since no barrier or rate of breaking is calculated, and attachment happens only at the molecule's resonances, which aren't calculated either. A negative threshold means that the step gives out energy. To break a bond into neutrals or an ion pair, an electron usually has to excite the molecule first, which can take several eV more than the energy given. Only the breaks that are listed were calculated, and another, such as one within a ligand or the loss of H2 or HX, may need less.", "breaks": [{"parts": [{"species": "RuCl2", "name": "ruthenium dichloride", "spins": {"RuCl2": "quintet", "RuCl2⁺": "quartet", "RuCl2⁻": "quartet"}, "in_ωB97M-V_eV": {"adiabatic ionisation energy": 9.78, "adiabatic electron affinity": 2.74}}, {"species": "Cl", "name": "chlorine atom", "spins": {"Cl": "doublet", "Cl⁺": "triplet", "Cl⁻": "singlet"}, "in_ωB97M-V_eV": {"adiabatic ionisation energy": 12.99, "adiabatic electron affinity": 3.59}}], "thresholds": [{"bond dissociation energy at 0 K": "RuCl3 → RuCl2 + Cl", "eV": {"ωB97M-V": 2.29, "PBE0-D3(BJ)": 2.44, "r²SCAN-D4": 2.79, "B2GP-PLYP-D3(BJ)": 2.42, "CCSD(T)": 2.33}, "agreement": "They agree on its sign, and span 0.50 eV (22% of ωB97M-V's).", "of_which_eV": {"zero-point": -0.04, "spin–orbit": -0.04}}, {"dissociative ionisation": "e⁻ + RuCl3 → RuCl2⁺ + Cl + 2 e⁻", "eV": {"ωB97M-V": 12.07, "PBE0-D3(BJ)": 12.09, "r²SCAN-D4": 12.22, "B2GP-PLYP-D3(BJ)": 12.06, "CCSD(T)": 12.11}, "agreement": "They agree on its sign, and span 0.16 eV (1% of ωB97M-V's).", "of_which_eV": {"zero-point": -0.03, "spin–orbit": -0.14}, "dissociation_energy_of_RuCl3⁺_into_these_in_ωB97M-V_eV": 2.37}, {"dissociative ionisation": "e⁻ + RuCl3 → RuCl2 + Cl⁺ + 2 e⁻", "eV": {"ωB97M-V": 15.28, "PBE0-D3(BJ)": 15.41, "r²SCAN-D4": 15.82, "B2GP-PLYP-D3(BJ)": 15.31, "CCSD(T)": 15.24}, "agreement": "They agree on its sign, and span 0.58 eV (4% of ωB97M-V's).", "of_which_eV": {"zero-point": -0.04, "spin–orbit": -0.02}, "dissociation_energy_of_RuCl3⁺_into_these_in_ωB97M-V_eV": 5.58}, {"dissociative attachment": "e⁻ + RuCl3 → RuCl2⁻ + Cl", "eV": {"ωB97M-V": -0.45, "PBE0-D3(BJ)": -0.03, "r²SCAN-D4": 0.32, "B2GP-PLYP-D3(BJ)": -0.26, "CCSD(T)": -0.32}, "agreement": "They disagree on its sign, and span 0.77 eV (171% of ωB97M-V's).", "of_which_eV": {"zero-point": -0.05, "spin–orbit": -0.05}, "dissociation_energy_of_RuCl3⁻_into_these_in_ωB97M-V_eV": 3.42}, {"dissociative attachment": "e⁻ + RuCl3 → RuCl2 + Cl⁻", "eV": {"ωB97M-V": -1.29, "PBE0-D3(BJ)": -1.08, "r²SCAN-D4": -0.78, "B2GP-PLYP-D3(BJ)": -1.09, "CCSD(T)": -1.19}, "agreement": "They agree on its sign, and span 0.51 eV (40% of ωB97M-V's).", "of_which_eV": {"zero-point": -0.04, "spin–orbit": 0.0}, "dissociation_energy_of_RuCl3⁻_into_these_in_ωB97M-V_eV": 2.57}, {"ion pair": "e⁻ + RuCl3 → RuCl2⁺ + Cl⁻ + e⁻", "eV": {"ωB97M-V": 8.48, "PBE0-D3(BJ)": 8.57, "r²SCAN-D4": 8.65, "B2GP-PLYP-D3(BJ)": 8.55, "CCSD(T)": 8.59}, "agreement": "They agree on its sign, and span 0.17 eV (2% of ωB97M-V's).", "of_which_eV": {"zero-point": -0.03, "spin–orbit": -0.1}}]}], "notes": ["In ωB97M-V the lowest dissociative ionisation here is e⁻ + RuCl3 → RuCl2⁺ + Cl + 2 e⁻, at 12.07 eV. It's the lowest in the other methods too.", "In ωB97M-V the lowest dissociative attachment here is e⁻ + RuCl3 → RuCl2 + Cl⁻, at -1.29 eV. It's the lowest in the other methods too."]}, "structures": [{"species": "RuCl3", "spin": "quartet", "⟨S²⟩_in_ωB97M-V": 3.77, "spins_relaxed": ["doublet", "quartet", "sextet"], "electronic_energies_of_other_low_spins_over_this_one_eV": {"doublet": {"ωB97M-V": 0.39, "PBE0-D3(BJ)": 0.48, "r²SCAN-D4": 0.54, "B2GP-PLYP-D3(BJ)": 0.44}, "sextet": {"ωB97M-V": 0.4, "PBE0-D3(BJ)": 0.31, "r²SCAN-D4": 0.32, "B2GP-PLYP-D3(BJ)": 0.38}}, "in_ωB97X-D3(BJ)": {"parts": [{"part": "Ru", "count": 1, "Hirshfeld_charge_e": 0.49, "Hirshfeld_spin": 2.32}, {"part": "Cl", "count": 1, "distances_Å": {"Ru–Cl": 2.157}, "Hirshfeld_charge_e": -0.12, "Hirshfeld_spin": 0.23}, {"part": "Cl", "count": 2, "distances_Å": {"Ru–Cl": 2.199}, "Hirshfeld_charge_e": -0.19, "Hirshfeld_spin": 0.23}], "angles_degrees": {"Cl–Ru–Cl": [105, 151]}, "zero_point_energy_eV": 0.096, "harmonic_wavenumbers_cm⁻¹": "83 89 110 388 435 444", "atoms_Å": "Ru 0.000 0.000 0.000; Cl -0.492 1.119 -1.777; Cl -1.813 0.100 1.239; Cl 2.067 -0.678 -0.321"}}, {"species": "RuCl3⁺", "spin": "triplet", "⟨S²⟩_in_ωB97M-V": 2.01, "spins_relaxed": ["singlet", "triplet", "quintet"], "electronic_energies_of_other_low_spins_over_this_one_eV": {"quintet": {"ωB97M-V": 0.16, "PBE0-D3(BJ)": 0.07, "r²SCAN-D4": 0.11, "B2GP-PLYP-D3(BJ)": 0.21}, "singlet": {"ωB97M-V": 0.35, "PBE0-D3(BJ)": 0.36, "r²SCAN-D4": 0.37, "B2GP-PLYP-D3(BJ)": 0.4, "note": "This is a mixture of spins (⟨S²⟩ is 1.02 in ωB97M-V), so the pure singlet's gap may differ much. It's probably about twice as large."}}, "starts_relaxed": {"by the learned potential": 54, "by DFT": 21}, "in_ωB97X-D3(BJ)": {"parts": [{"part": "Ru", "count": 1, "Hirshfeld_charge_e": 0.63, "Hirshfeld_spin": 1.51}, {"part": "Cl", "count": 3, "distances_Å": {"Ru–Cl": 2.088}, "Hirshfeld_charge_e": 0.12, "Hirshfeld_spin": 0.17}], "angles_degrees": {"Cl–Ru–Cl": [120]}, "zero_point_energy_eV": 0.112, "harmonic_wavenumbers_cm⁻¹": "43 118 118 461 530 530", "atoms_Å": "Ru 0.000 0.000 0.000; Cl -0.491 1.066 -1.726; Cl -1.396 -0.188 1.541; Cl 1.893 -0.858 0.192"}}, {"species": "RuCl3⁻", "spin": "quintet", "⟨S²⟩_in_ωB97M-V": 6.01, "spins_relaxed": ["singlet", "triplet", "quintet"], "starts_relaxed": {"by the learned potential": 40, "by DFT": 16}, "in_ωB97X-D3(BJ)": {"parts": [{"part": "Ru", "count": 1, "Hirshfeld_charge_e": 0.29, "Hirshfeld_spin": 3.3}, {"part": "Cl", "count": 3, "distances_Å": {"Ru–Cl": 2.343}, "Hirshfeld_charge_e": -0.43, "Hirshfeld_spin": 0.23}], "angles_degrees": {"Cl–Ru–Cl": [120]}, "zero_point_energy_eV": 0.071, "harmonic_wavenumbers_cm⁻¹": "65 65 84 294 318 319", "atoms_Å": "Ru 0.000 0.000 0.000; Cl -0.465 1.266 -1.916; Cl -1.618 -0.224 1.679; Cl 2.089 -1.032 0.240"}}], "run_times": ["ωB97X-D3(BJ) relaxations of a neutral species, with its vibrations, and its single points in four functionals and with spin–orbit coupling, and its ions at that structure, its Hartree–Fock orbitals and its dipole in small fields, in PySCF, 3 runs (1 to 4 atoms): 20 to 1,414 s each on 4 vCPUs (AMD EPYC).", "CCSD(T) in a quadruple-zeta basis, in PySCF, 6 runs (4 atoms): 850 to 1,332 s each on 16 vCPUs (AMD EPYC).", "search over the ions' shapes, conformers and spins, with the learned potential OrbMol-v2, 2 runs (3 to 4 atoms): 21 to 28 s each on 4 vCPUs (AMD EPYC).", "ωB97X-D3(BJ) relaxations of a cation, with its vibrations, and its single points in four functionals and with spin–orbit coupling, in PySCF, 3 runs (1 to 4 atoms): 14 to 1,281 s each on 4 vCPUs (AMD EPYC).", "ωB97X-D3(BJ) relaxations of an anion, with its vibrations, and its single points in four functionals and with spin–orbit coupling, in PySCF, 3 runs (1 to 4 atoms): 13 to 1,238 s each on 4 vCPUs (AMD EPYC).", "CCSD(T) in a quadruple-zeta basis, in PySCF, 6 runs (3 atoms): 269 to 475 s each on 8 vCPUs (AMD EPYC, Intel Xeon).", "CCSD(T) in a quadruple-zeta basis, in PySCF, 3 runs (1 atoms): 6 to 10 s each on 4 vCPUs (AMD EPYC)."]}